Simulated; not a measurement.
{"formula": "Na3EuTi2Nb2O12", "space_group": "P1", "property": "band gap", "method": {"name": "HSE06, without phonons or spin–orbit coupling", "program": "dft", "known_error": "We have no test on trivalent europium, whose empty 4f level may set the gap, and in our tests on three chalcogenides of divalent europium, whose gaps start from 4f levels, HSE06 was 1 to 1.5 eV narrower than the measured gap."}, "notes": ["HSE06 with spin–orbit coupling isn't set up here for magnets.", "Spin–orbit coupling, which is left out, splits a partly filled f shell, and may change this gap markedly.", "Coordinates of k are in the reciprocal axes of the conventional cell.", "The remaining notes are on the crystal's structure and ground state.", "r²SCAN puts Eu's filled 4f levels too high, which narrows the gap of a compound of divalent Eu or closes it, and its volume can be 5% too small. It also binds trivalent Eu too weakly, by about 0.6 eV for each Eu atom beyond its usual error, in our test against measurement.", "r²SCAN can choose the wrong magnetic order, or give one to a crystal that really has none."], "caution": "The crystal's structure or ground state is in some doubt; see the notes after the results.", "values": {"band_gap_eV": 3.04, "gap_type": "direct", "valence_top_at": "zone-boundary point k = (0.5, −0.5, 0)", "conduction_bottom_at": "zone-boundary point k = (0.5, −0.5, 0)", "least_direct_gap_eV": 3.04, "band_gap_with_spin_orbit_eV": null}, "structure": {"cell": {"a": 5.433, "b": 5.499, "c": 7.726, "alpha": 90, "beta": 89.92, "gamma": 90.04}, "sites": [["Na", "1a", 0, 0, 0], ["Na", "1a", 0.003, 0.9496, 0.5017], ["Na", "1a", 0.4897, 0.4885, 0.0032], ["Eu", "1a", 0.4909, 0.4405, 0.5022], ["Ti", "1a", -0.0084, 0.4694, 0.2575], ["Ti", "1a", 0.5057, 0.969, 0.7506], ["Nb", "1a", -0.0067, 0.4765, 0.7616], ["Nb", "1a", 0.5022, 0.9701, 0.24], ["O", "1a", 0.0493, 0.4651, 0.0041], ["O", "1a", 0.204, 0.2157, 0.2993], ["O", "1a", 0.2047, 0.2144, 0.7032], ["O", "1a", 0.2875, 0.6972, 0.2897], ["O", "1a", 0.2888, 0.6998, 0.7137], ["O", "1a", 0.4238, 0.9953, 0.999], ["O", "1a", 0.5576, 0.0038, 0.5032], ["O", "1a", 0.6889, 0.2929, 0.7682], ["O", "1a", 0.6918, 0.2945, 0.2364], ["O", "1a", 0.7816, 0.7888, 0.7869], ["O", "1a", 0.7856, 0.786, 0.2131], ["O", "1a", 0.9127, 0.5212, 0.4994]], "relaxed_in": "r²SCAN", "starting_structure": "a calculated one from the Materials Project"}, "ground_state": {"method": "r²SCAN", "program": "dft", "energy_above_hull_meV_per_atom": 11, "band_gap_eV": 0.63, "magnetic_order": "ferromagnetic", "kind_of_order_is_decided_in_this_method": false}, "notes_on_the_results": {"notes": ["Both edges belong to the majority spin.", "The remaining notes are on the crystal's structure and ground state.", "Its Eu has a moment of about 6 μB, which marks it as trivalent, or nearly so. The real trivalent ion has no moment in its ground state, since its orbital moment, which is left out here, cancels its spin. r²SCAN also puts its one empty majority-spin 4f level at or just above the Fermi level, which closes any real gap or makes it far too narrow.", "The magnetic order is undecided, since the lowest states are too close to rank with confidence."]}, "run_times": {"this_property": ["HSE06 single point with band energies (20 atoms, 32 k-points, bands at 3 k-points, spin-polarised): 74 s on 16 vCPUs (Intel Xeon)."]}}